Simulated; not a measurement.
{"formula": "C8H7NS", "space_group": "P2_1", "property": "orbital make-up of the electronic states", "method": {"name": "r²SCAN+rVV10, with Löwdin's projections of the states", "program": "our DFT code", "known_error": "In our tests on 61 crystals, our DFT code and VASP agreed within 0.05 eV on a centre and 1 point on a share nine times in ten, but another choice of orbitals often changes a share by 10 to 60% of itself, and typically moves a centre by 0.1 eV, or by 0.3 for an early metal's d and 0.7 for a metal's p."}, "notes": ["Our DFT code projects the states on free atoms' orbitals, made orthogonal by Löwdin's method, and our own script averages over energy, so counts and shares are approximate.", "A shell's centre is the mean energy of the middle 80% of its filled states, over all its element's atoms, and its marks are the means around their 10% and 90% points. Its count includes its share of the bonds, so a formally empty shell has one too.", "What a shell has below the lowest energy that is counted, as in the 2s bands of N, O and F, is left out, so its count can be short.", "Energies are from the valence-band top, and states are counted down to −12 eV. A shell may have gaps between its marks, so its centre is a mean and needn't be a level. Weight in a distant band can pull a mark far out, and the centre too.", "The shares of the highest filled and the lowest empty state are means over any states that are degenerate with them. Those within 0.3 eV can differ, since a flatter band nearby can outweigh that state.", "The rest of the states lies in shells that aren't named, such as most elements' outer s, or in no orbital, as between the atoms.", "The remaining notes are on the crystal's structure and ground state.", "In a crystal of molecules, the gap in r²SCAN+rVV10 was typically 35 to 45% narrower than by G₀W₀ in our tests."], "structure": {"cell": {"a": 5.9, "b": 7.249, "c": 8.401, "beta": 97.09}, "sites": [["C", "2a", 0.0418, 0, 0.0034], ["C", "2a", 0.0869, 0.9372, 0.2977], ["C", "2a", 0.1177, 0.988, 0.8537], ["C", "2a", 0.1722, 0.9265, 0.1384], ["C", "2a", 0.3259, 0.9038, 0.8381], ["C", "2a", 0.3804, 0.8414, 0.1219], ["C", "2a", 0.4571, 0.8303, 0.9722], ["C", "2a", 0.4558, 0.1068, 0.4501], ["H", "2a", 0.0132, 0.042, 0.7487], ["H", "2a", 0.0986, 0.45, 0.7119], ["H", "2a", 0.1203, 0.5656, 0.984], ["H", "2a", 0.1423, 0.8222, 0.3763], ["H", "2a", 0.3858, 0.8947, 0.7215], ["H", "2a", 0.3822, 0.2625, 0.04], ["H", "2a", 0.4801, 0.7803, 0.2259], ["N", "2a", 0.3491, 0.5804, 0.5184], ["S", "2a", 0.1774, 0.1511, 0.4102]], "relaxed_in": "r²SCAN+rVV10", "starting_structure": "a measured one from the Crystallography Open Database"}, "values": {"filled_shells": {"C 2p": {"electrons_per_atom": 2.9, "centre_eV": -4.17, "lower_mark_eV": -8.6, "upper_mark_eV": -0.6}, "H 1s": {"electrons_per_atom": 0.7, "centre_eV": -5.3, "lower_mark_eV": -10.0, "upper_mark_eV": -2.4}, "N 2p": {"electrons_per_atom": 3.5, "centre_eV": -3.12, "lower_mark_eV": -4.6, "upper_mark_eV": -0.9}, "S 3p": {"electrons_per_atom": 3.9, "centre_eV": -3.1, "lower_mark_eV": -7.7, "upper_mark_eV": -0.3}}, "shares_within_0.3_eV_of_the_valence_band_top_percent": {"C 2p": 70, "S 3p": 22, "N 2p": 7, "the rest": 1}, "shares_within_0.3_eV_of_the_conduction_band_bottom_percent": {"C 2p": 51, "N 2p": 19, "S 3p": 13, "H 1s": 1, "the rest": 15}, "shares_of_the_highest_filled_state_percent": {"C 2p": 47, "S 3p": 39, "N 2p": 12, "H 1s": 1, "the rest": 1}, "shares_of_the_lowest_empty_state_percent": {"C 2p": 53, "N 2p": 17, "S 3p": 15, "H 1s": 1, "the rest": 14}}, "ground_state": {"method": "r²SCAN+rVV10", "program": "our DFT code", "energy_above_hull_meV_per_atom": 234, "magnetic_order": "none"}, "notes_on_the_results": {"notes": ["The remaining notes are on the crystal's structure and ground state.", "Its volume ends 6% smaller than in the measured structure from which it began. The calculation leaves out thermal and zero-point expansion."]}, "run_times": {"this_property": ["Our DFT code, r²SCAN+rVV10 single point with density of states (34 atoms, 60 k-points, 560-point k-mesh for the density of states): 61 s on 16 vCPUs (AMD EPYC)."]}}